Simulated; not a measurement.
{"what": "Modifying a surface, as before an etch: O replaced by 2 Cl, on bare bixbyite Y₂O₃(111)", "coverage": "6 exchanges in the cell, which is 3.1 per nm², or 6 for each (1×1) cell of the unreconstructed face", "series": "The coverage changes, through 1, 3, 6, 9 and 12 in the cell.", "method": "Plane-wave PAW DFT in our DFT code, with a smooth cutoff centred on 570 eV, a Γ-centred 2×2 mesh, a dipole correction, and Gaussian smearing of 0.02 eV, extrapolated to zero. Slabs and gases were relaxed in r²SCAN+rVV10. RPBE, rev-vdW-DF2 and HSE06 are single points on the r²SCAN+rVV10 structures and lattice, and of those only rev-vdW-DF2 has dispersion. The cell keeps the untreated lattice, so a modified layer can be strained. Energies have no zero-point, thermal or spin–orbit terms, and none is a barrier. Each slab's energy had a search for lower electronic states, spin-polarised ones included (a lighter one in HSE06). Each gas is the lowest of a few shapes, in each functional's own lowest spin, which needn't be the measured ground state.", "starting_surface": "Y₄₈O₇₂, over 194.0 Å². The slab was cut from the bulk crystal, with 3 trilayers, of which the lowest is held. Its back is bare and relaxed.", "search": "Basin hopping with short anneals, on the learned potentials PET-MAD-XS and PET-MAD-S (1.6), which have no spin, tried 14,070 structures, with the added atoms on the surface, in its bonds and beneath it. From the lowest, 400 more were tried on another learned potential. The lowest structures at a neighbouring coverage (after a further search) and with other added elements were also tried here, first on a learned potential. The structure shown was missed by this coverage's own search, and made from the lowest with another element in the added one's place. The surface's own atoms could move, but none was added or lost beyond the exchange, which fixes only the net composition. A structure didn't count if a molecule had come off, if two like added atoms had bonded, if one lay among the held atoms, or if it stood over 6 Å above the starting top. DFT calculated 22 of them and relaxed 19, with PET-MAD-S choosing the optimiser's steps. The lowest in this cell needn't be the real surface's form, nor one that it can reach.", "known_errors": "This surface's values haven't been checked against measurements. On elemental metals, r²SCAN+rVV10 overbound 14 measured adatoms by a mean 12% of their bonds (0.41 eV), and RPBE erred by 5%. Against nine measured enthalpies of reactions among main-group gases, the bare electronic energies were off by a mean 2% (0.16 eV) in r²SCAN+rVV10, 8% in RPBE, 5% in rev-vdW-DF2 and 2% in HSE06. Against four of tungsten's fluorides, which also lack spin–orbit coupling, r²SCAN+rVV10 overbound by a mean 7% (0.9 eV). Removal energies haven't been checked against measurements, and aren't etch rates. They can jump by several eV between coverages, with how well the hole heals. Of about 1,600 whose remaining atoms another calculation also reached, a fifth were over 10% lower with the rest in its lowest known form. RPBE's removal energies can be far below the others'. In one test each on Si, TiN and HfO₂, relaxing the slabs in RPBE at its own volume raised them by 1, 5 and 19% (up to 0.65 eV), which closed under a fifth of that difference. A second search, twice as hard and from another seed, ended over 0.05 eV a cell above or below the first in 3 of 78 plain overlayers, and in 33 of 76 rebuilt layers. Those 33 differed by a median 3% of the mean reaction energy (0.04 eV), and four by over 10%. On the same structures and one k-point, VASP differed from our DFT code by a mean 0.7% in both 173 reaction energies (0.01 eV) and 100 removal energies (0.03 eV). Lower structures can still have been missed. A rebuilt layer's shift of levels depends on the structure that its search ended in, which all the methods share. In 76 such layers a second search moved it by a mean 22% (0.24 eV) in r²SCAN+rVV10, and by up to 2 eV, with a change of sign. It moved 78 plain overlayers' shifts by a mean 4%, and seven of those by 0.05 to 0.5 eV.", "lowest_structure_in_r²SCAN+rVV10": "Back bonds broken in the cell, besides those of the atoms that were exchanged: 2. Added atoms that lie beneath a neighbour: 0. New bonds among the surface's own atoms: 4 Y–O.", "reaction_energies_eV (negative is downhill)": [{"reaction": "O(surface) + 2 HCl(g) → 2 Cl(surface) + H₂O(g)", "mean_from_the_starting_surface": {"r²SCAN+rVV10": -3.29, "RPBE": -2.28, "rev-vdW-DF2": -2.93, "HSE06": -2.93}, "methods_on_its_sign": "they agree", "mean_from_3_to_6_in_the_cell": {"r²SCAN+rVV10": -2.77, "RPBE": -1.67, "rev-vdW-DF2": -2.43, "HSE06": -2.37}}, {"reaction": "O(surface) + Cl₂(g) → 2 Cl(surface) + 1/2 O₂(g)", "mean_from_the_starting_surface": {"r²SCAN+rVV10": -2.73, "RPBE": -1.73, "rev-vdW-DF2": -2.23, "HSE06": -2.28}, "methods_on_its_sign": "they agree"}], "taking_off_an_atom": {"about": "The energy to take one atom of the surface into the gas, alone or with ligands from within 5 Å. PET-MAD-S ranked up to 12 unlike atoms that have enough within that reach, mostly with only their own and the nearest others, and DFT relaxed what the easiest of those left behind. That had no further search, so each value is an upper bound on its reaction's energy in this cell. A lone atom was taken from a modified site. Bonds and moves are net changes, since a like atom can drop into the hole. Only these products were tried.", "from_this_surface": [{"leaves_as": "YCl₃(g)", "its_unpaired_electrons_in_r²SCAN+rVV10": 0, "energy_eV": {"r²SCAN+rVV10": 8.04, "RPBE": 5.01, "rev-vdW-DF2": 7.36, "HSE06": 6.59}, "methods_on_the_sign": "they agree", "bonds_cut": {"Y–O": 3, "Y–Cl": 6}, "its_ligands": "It had 3 of its 3 ligands already.", "atoms_tried": 12, "largest_move_of_the_rest_Å": 0.43, "with_the_rest_in_its_lowest_known_form": {"about": "Another calculation reached a lower structure of the remaining atoms, by taking YCl₃ off the surface with O replaced by 2 Cl (6 in the cell), in another structure of that surface. Getting there from this one may take several hops, which weren't calculated.", "energy_eV": {"r²SCAN+rVV10": 7.65, "RPBE": 4.61, "rev-vdW-DF2": 6.98, "HSE06": 6.26}}}]}, "the_modified_layer": {"about": "All in r²SCAN+rVV10, as means over each group. For the surface's own atoms, two numbers are the values before and after the modification. Bonds are judged by distance. A back bond joins two of the starting surface's atoms, other than H and terminal groups, and counts as broken once it's 25% longer or another atom has gone into it. ICOHP (more negative for a stronger covalent bond, and not a bond energy) and the bond order ICOBI come from our DFT code's own, still provisional projection, and compare only between bonds of the same elements. Bader's charges are left out where their basins are in doubt. Löwdin's depend on the projection, and show only trends.", "added_atoms": [{"atoms": "12 Cl, bonded to 3 Y", "height_over_those_Å": 1.72, "Bader_charge_e": -0.77, "Löwdin_charge_e": -0.31, "Cl–Y": {"length_Å": 2.803, "range_Å": [2.7, 2.98], "ICOHP_eV": -2.43, "ICOBI": 0.34}}], "lowest_and_highest_added_atom_over_the_starting_top_Å": [0.52, 0.85], "mean_distance_to_the_nearest_like_added_atom_Å": {"Cl": 3.61}, "the_surface's_atoms": [{"atoms": "2 Y, bonded to 1 Cl of the added atoms", "rise_Å": -0.08, "Bader_charge_e": [2.2, 2.2], "change_of_Löwdin_charge_e": -0.04, "back_bonds_an_atom": {"before": 5.5, "kept": 5.0, "lost_in_the_exchange": 0.5}, "kept_back_bonds": {"to": "O", "length_Å": [2.288, 2.258], "ICOHP_eV": [-3.64, -3.72], "ICOBI": [0.501, 0.489]}}, {"atoms": "8 Y, bonded to 2 Cl of the added atoms", "rise_Å": 0.03, "Bader_charge_e": [2.19, 2.19], "change_of_Löwdin_charge_e": -0.08, "back_bonds_an_atom": {"before": 5.2, "kept": 4.0, "lost_in_the_exchange": 1.2, "new": {"O": 0.1}}, "kept_back_bonds": {"to": "O", "length_Å": [2.269, 2.25], "ICOHP_eV": [-3.7, -3.83], "ICOBI": [0.503, 0.52]}}, {"atoms": "6 Y, bonded to 3 Cl of the added atoms", "rise_Å": 0.01, "Bader_charge_e": [2.19, 2.18], "change_of_Löwdin_charge_e": -0.11, "back_bonds_an_atom": {"before": 5.2, "kept": 3.7, "broken": 0.3, "lost_in_the_exchange": 1.2, "new": {"O": 0.2}}, "kept_back_bonds": {"to": "O", "length_Å": [2.263, 2.236], "ICOHP_eV": [-3.74, -3.84], "ICOBI": [0.51, 0.52]}}], "broken_back_bonds_in_the_cell": 2}, "levels_eV": {"about": "The edges are the highest filled and lowest empty levels on the mesh, from the vacuum over the top face. The whole slab's are often states of its untreated back, so the upper half's take only levels with a third or more of their weight above about the starting slab's middle, and can jump by 1 eV or more as a level crosses that share. They are a thin slab's, which may be surface states, and aren't the bulk's ionisation energy or electron affinity.", "edges": {"r²SCAN+rVV10": {"before": {"whole_slab": [-5.7, -2.19], "upper_half": [-5.7, -2.19]}, "after": {"whole_slab": [-7.2, -3.69], "upper_half": [-7.57, -3.01]}}, "HSE06": {"before": {"whole_slab": [-6.37, -1.99], "upper_half": [-6.37, -1.99]}, "after": {"whole_slab": [-7.89, -3.52], "upper_half": [-8.19, -2.53]}}}, "rise_of_the_vacuum_level_over_the_held_atoms'_potential": {"r²SCAN+rVV10": 1.53, "RPBE": 1.52, "rev-vdW-DF2": 1.41, "HSE06": 1.56}}, "other_structures": {"others_that_r²SCAN+rVV10_relaxed_to_within_0.01_to_0.2_eV_a_cell": 5, "some_with_other_sites_or_bonds (which needn't be the next lowest)": [{"r²SCAN+rVV10_energy_above_this_one_eV_a_cell": 2.33, "added_atoms": "11 Cl bonded to 3 Y; 1 Cl bonded to 2 Y. Broken bonds of the surface's own: 0."}]}, "structure": {"about": "Relaxed in r²SCAN+rVV10, in Cartesian Å, and without its 61 deepest atoms.", "cell": [[14.966, 0.0, 0.0], [-7.483, 12.961, 0.0], [0.0, 0.0, 28.0]], "added": ["Cl 1.74 5.40 10.89", "Cl -3.80 8.74 10.89", "Cl 7.52 2.08 10.86", "Cl 3.68 2.04 10.84", "Cl 1.98 11.85 10.83", "Cl -5.62 12.04 10.79", "Cl 5.69 11.98 10.78", "Cl 0.05 8.64 10.73", "Cl -1.97 11.87 10.71", "Cl 5.57 5.59 10.68", "Cl 7.22 8.62 10.57", "Cl -2.01 5.21 10.55"], "others": ["O -0.05 2.07 9.93", "O 9.64 5.30 9.67", "O 11.35 2.40 9.61", "O 3.99 8.60 9.45", "Y 1.74 3.14 9.33", "Y 11.22 0.27 9.25", "Y 9.28 9.85 9.21", "Y 7.80 6.25 9.18", "Y 9.35 3.19 9.16", "Y -3.81 6.68 9.09", "Y 3.55 6.52 9.07", "Y 5.52 3.22 9.06", "Y 0.05 0.15 9.05", "Y -0.04 12.94 8.99", "Y 2.06 9.65 8.96", "Y -1.80 9.81 8.96", "Y -0.13 6.45 8.94", "Y -1.68 3.02 8.90", "Y 5.47 9.98 8.85", "Y 3.76 0.00 8.81", "O 7.39 4.21 8.58", "O 5.57 1.11 8.52", "O -1.92 7.70 8.50", "O 0.13 10.80 8.49", "O 1.70 7.43 8.46", "O 3.53 4.25 8.40", "O 9.41 7.86 8.36", "O 9.33 0.92 8.35", "O -3.90 10.72 8.33", "O 0.23 4.31 8.28", "O 3.74 11.21 8.25", "O 7.61 10.91 8.14", "O 1.88 1.10 8.11", "O 13.17 0.85 8.02", "O 7.37 6.48 7.06", "O 9.41 3.35 6.97", "O 11.28 6.18 6.90", "O 3.95 6.69 6.88", "O 5.64 3.27 6.87", "O 5.47 9.48 6.71", "O 12.95 3.49 6.70", "O 7.25 0.00 6.70", "O 1.99 9.52 6.68", "O -1.74 9.85 6.66", "O -0.23 6.54 6.62", "O -3.49 12.89 6.58", "Y 7.47 4.31 6.22", "Y -2.12 7.70 6.20", "Y 1.85 7.29 6.20", "Y 0.26 10.90 6.20", "Y 3.94 4.48 6.17", "Y 9.35 7.29 6.16", "Y 9.10 1.20 6.14"]}, "run_times": ["r²SCAN+rVV10 relaxation of the starting surface in our DFT code, with other functionals' single points (120 atoms): 1,367 s on 16 vCPUs (Intel Xeon).", "r²SCAN+rVV10 relaxations of a gas in our DFT code, with other functionals' single points, 5 runs (2 to 4 atoms): 93 to 800 s each on 8 vCPUs (AMD EPYC).", "relaxations with the treatment undone, on the learned potential PET-MAD-S (1.6): 131 s on 16 vCPUs (AMD EPYC 9755).", "HSE06 single points in our DFT code, from r²SCAN+rVV10's states (120 atoms): 60 s on one H200.", "basin hopping on the learned potentials PET-MAD-XS and PET-MAD-S (1.6), 3 runs (126 atoms): 1,915 to 4,320 s each on 16 vCPUs (AMD EPYC, Intel Xeon).", "random changes to structures, with no calculation, 2 runs: 8 to 10 s each on 4 vCPUs (AMD EPYC).", "relaxations with a learned potential, and not DFT, 3 runs (126 atoms): 4 to 21 s each on one shared H100.", "r²SCAN+rVV10 relaxations of a coverage's candidates in our DFT code, with other functionals' single points, 2 runs (126 atoms): 976 to 4,445 s each on 16 vCPUs (AMD EPYC).", "r²SCAN+rVV10 relaxations of the surfaces that products leave behind, in our DFT code, with other functionals' single points (122 atoms): 1,673 s on 16 vCPUs (Intel Xeon 6975P-C).", "HSE06 single points in our DFT code, from r²SCAN+rVV10's states (126 atoms): 112 s on one H100."]}